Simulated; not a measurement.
{"formula": "Y2Mo2Ge2C", "space_group": "C2/m", "property": "orbital make-up of the electronic states", "method": {"name": "r²SCAN, with Löwdin's projections of the states", "program": "our DFT code", "known_error": "In our tests on 61 crystals, our DFT code and VASP agreed within 0.05 eV on a centre and 1 point on a share nine times in ten, but another choice of orbitals often changes a share by 10 to 60% of itself, and typically moves a centre by 0.1 eV, or by 0.3 for an early metal's d and 0.7 for a metal's p."}, "notes": ["Our DFT code projects the states on free atoms' orbitals, made orthogonal by Löwdin's method, and our own script averages over energy, so counts and shares are approximate.", "A shell's centre is the mean energy of the middle 80% of its filled states, over all its element's atoms, and its marks are the means around their 10% and 90% points. Its count includes its share of the bonds, so a formally empty shell has one too.", "Energies are from the Fermi level, and states are counted down to −17 eV. A shell may have gaps between its marks, so its centre is a mean and needn't be a level. Weight in a distant band can pull a mark far out, and the centre too.", "Densities of states are of both spins, and are converged to about 5%, except beside narrow peaks and in dips. Those at the Fermi level are averaged over about 0.1 eV, so beside a steep edge they take in its tail.", "The rest of the states lies in shells that aren't named, such as most elements' outer s, or in no orbital, as between the atoms. Most metals' empty p shells aren't projected on, so their neighbours' counts and shares take in part of that weight.", "The d shell of Y is wide enough to take in part of the neighbours' states, so its weight in the filled states and at the Fermi level can be too high."], "values": {"filled_shells": {"Y 4d": {"electrons_per_atom": 2.0, "centre_eV": null, "lower_mark_eV": null, "upper_mark_eV": -0.6}, "Mo 4d": {"electrons_per_atom": 5.2, "centre_eV": -2.69, "lower_mark_eV": -5.7, "upper_mark_eV": -0.8}, "Ge 4s": {"electrons_per_atom": 1.3, "centre_eV": -9.27, "lower_mark_eV": -10.5, "upper_mark_eV": -6.0}, "Ge 4p": {"electrons_per_atom": 2.9, "centre_eV": -3.19, "lower_mark_eV": -5.5, "upper_mark_eV": -1.3}, "C 2p": {"electrons_per_atom": 3.2, "centre_eV": -3.55, "lower_mark_eV": -4.7, "upper_mark_eV": -1.6}}, "states_at_the_fermi_level_per_eV_per_atom": 0.25, "mean_states_per_eV_per_atom_in_ranges_from_the_fermi_level": {"−1.5 to 0 eV": 0.49, "−0.3 to 0 eV": 0.3, "0 to 0.3 eV": 0.21, "0 to 1.5 eV": 0.54}, "shares_at_the_fermi_level_percent": {"Mo 4d": 59, "Y 4d": 25, "Ge 4p": 8, "C 2p": 3, "Ge 4s": 1, "the rest": 4}, "states_at_the_fermi_level_per_eV_per_atom_of_its_element": {"Y 4d": 0.21, "Mo 4d": 0.51, "Ge 4s": 0.009, "Ge 4p": 0.074, "C 2p": 0.054}}, "structure": {"cell": {"a": 11.086, "b": 3.843, "c": 7.174, "beta": 124.09}, "sites": [["Y", "4i", 0.4289, 0, 0.7096], ["Mo", "4i", 0.2041, 0, 0.078], ["Ge", "4i", 0.1375, 0, 0.6604], ["C", "2a", 0, 0, 0]], "relaxed_in": "r²SCAN", "starting_structure": "a calculated one from the Alexandria database"}, "ground_state": {"method": "r²SCAN", "program": "our DFT code", "energy_above_hull_meV_per_atom": 0, "magnetic_order": "none"}, "notes_on_the_results": {"notes": ["Part of Y 4d lies far down, among the s bands, which pull its lower mark down to −8.3 eV, and can pull its centre too, which comes out at −2.72 eV, so neither is given as a value.", "Within 1.5 eV of the Fermi level the density of states, per eV and atom and averaged over about 0.1 eV, is highest (0.85) at +1.05 eV. Within 1.5 eV of the Fermi level it is lowest (0.21) at +0.15 eV."]}, "run_times": {"this_property": ["Our DFT code, r²SCAN single point with density of states (7 atoms, 11×11×11 k-mesh, 19×19×19 k-mesh for the density of states): 56 s on 16 vCPUs (AMD EPYC)."]}}